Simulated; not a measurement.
{"formula": "SrNiZn3", "space_group": "Cmcm", "property": "Bader charges", "method": {"name": "r²SCAN, with Bader's analysis of the density", "program": "our DFT code", "known_error": "In our tests on over 100 crystals, our DFT code's and VASP's mean charges of an element differed by 0.01 e in the median, and by about 0.3 e at most, in perchlorates, where our DFT code's match a calculation with all the electrons."}, "notes": ["Sites are numbered by element in the order of the structure's list, and are given only where an element's atoms differ by 0.05 e or more.", "A Bader charge is not an oxidation state: in a salt it's usually smaller, and in an alloy it also counts how the atoms share the space.", "Our own script averages the atoms' charges, and gives any maximum of the density on a bond between two like atoms of a non-metal or metalloid to those atoms.", "Electrons between the atoms, as in an electride, count as an atom's unless the density has a maximum there."], "values": {"mean_charges_e": {"Sr": 1.29, "Ni": -0.46, "Zn": -0.28}, "charges_of_unlike_sites_e": {"Zn1": -0.19, "Zn2": -0.32}, "mean_basin_volumes_Å3": {"Sr": 18.8, "Ni": 15.6, "Zn": 18.9}}, "structure": {"cell": {"a": 6.204, "b": 11.453, "c": 5.127}, "sites": [["Sr", "4c", 0, 0.3878, 0.25], ["Ni", "4a", 0, 0, 0], ["Zn", "4c", 0, 0.8096, 0.25], ["Zn", "8g", 0.2124, 0.1382, 0.25]], "relaxed_in": "r²SCAN", "starting_structure": "a calculated one from the Alexandria database"}, "ground_state": {"method": "r²SCAN", "program": "our DFT code", "energy_above_hull_meV_per_atom": 64, "magnetic_order": "none"}, "run_times": {"this_property": ["Our DFT code, r²SCAN single point with Bader charges (10 atoms, 504 k-points): 56 s on 4 vCPUs (Intel Xeon)."]}}